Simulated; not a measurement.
{"formula": "Sr2VO4", "space_group": "Pna2_1", "property": "orbital make-up of the electronic states", "method": {"name": "r²SCAN+U (U = 1 eV on V), with Löwdin's projections of the states", "program": "our DFT code", "known_error": "In our tests on eleven compounds of Cr to Ni, VASP's U, which acts on other orbitals than our DFT code's, gave the d states 1 to 9 points more of the valence edge, in one made the lowest empty state another band's, and moved the d states' centre up by up to 0.4 eV and the anion's p down by up to 0.6 in the five where those were compared, while another choice of orbitals often changes a share by 10 to 60% of itself."}, "notes": ["Our DFT code projects the states on free atoms' orbitals, made orthogonal by Löwdin's method, and our own script averages over energy, so counts and shares are approximate.", "A shell's centre is the mean energy of the middle 80% of its filled states, over all its element's atoms, and its marks are the means around their 10% and 90% points. Its count includes its share of the bonds, so a formally empty shell has one too.", "What a shell has below the lowest energy that is counted, as in the 2s bands of N, O and F, is left out, so its count can be short.", "Energies are from the valence-band top, and states are counted down to −12 eV. A shell may have gaps between its marks, so its centre is a mean and needn't be a level. Weight in a distant band can pull a mark far out, and the centre too.", "The U lowers the filled states of the shell that it acts on and raises the empty ones, so these figures depend on its size.", "The shares of the highest filled and the lowest empty state are means over any states that are degenerate with them. Those within 0.3 eV can differ, since a flatter band nearby can outweigh that state.", "The rest of the states lies in shells that aren't named, such as most elements' outer s, or in no orbital, as between the atoms. Most metals' empty p shells aren't projected on, so their neighbours' counts and shares take in part of that weight.", "The empty d shell of Sr is projected on for the shares, and not for the counts.", "The d shell of Sr is wide enough to take in part of the neighbours' states, so its weight in the filled states can be too high.", "The remaining notes are on the crystal's structure and ground state.", "r²SCAN+U can choose the wrong magnetic order, or give one to a crystal that really has none.", "A U can give moments to a compound with one d electron that really has none, as it does the metal SrVO₃, and VO₂, whose ions really pair."], "caution": "The crystal's structure or ground state is in some doubt; see the notes after the results.", "values": {"filled_shells": {"V 3d": {"electrons_per_atom": 3.1, "centre_eV": -4.22, "lower_mark_eV": -5.7, "upper_mark_eV": -0.2}, "O 2p": {"electrons_per_atom": 5.1, "centre_eV": -4.18, "lower_mark_eV": -5.5, "upper_mark_eV": -2.9}}, "shares_within_0.3_eV_of_the_valence_band_top_percent": {"V 3d": 65, "O 2p": 29, "Sr 4d": 4, "the rest": 2}, "shares_within_0.3_eV_of_the_conduction_band_bottom_percent": {"V 3d": 73, "O 2p": 19, "Sr 4d": 6, "the rest": 2}, "shares_of_the_highest_filled_state_percent": {"V 3d": 65, "O 2p": 29, "Sr 4d": 4, "the rest": 2}, "shares_of_the_lowest_empty_state_percent": {"V 3d": 74, "O 2p": 17, "Sr 4d": 7, "the rest": 2}}, "structure": {"cell": {"a": 14.03, "b": 5.805, "c": 10.136}, "sites": [["Sr", "4a", 0.0493, 0.2311, 0], ["Sr", "4a", 0.1205, 0.1903, 0.3569], ["Sr", "4a", 0.1301, 0.7292, 0.778], ["Sr", "4a", 0.2049, 0.6919, 0.1333], ["V", "4a", 0.0283, 0.2754, 0.6471], ["V", "4a", 0.2227, 0.6974, 0.4886], ["O", "4a", 0.0273, 0.4695, 0.2174], ["O", "4a", 0.012, 0.0647, 0.7693], ["O", "4a", 0.046, 0.7837, 0.0047], ["O", "4a", 0.1384, 0.3854, 0.5845], ["O", "4a", 0.1222, 0.8641, 0.5362], ["O", "4a", 0.2089, 0.4501, 0.9251], ["O", "4a", 0.1992, 1.14, 0.1315], ["O", "4a", 0.2426, 0.5074, 0.3535]], "relaxed_in": "r²SCAN+U (U = 1 eV on V)", "starting_structure": "a calculated one from the Materials Project"}, "ground_state": {"method": "r²SCAN+U", "program": "our DFT code", "energy_above_hull_meV_per_atom": 8, "magnetic_order": "antiferromagnetic"}, "notes_on_the_results": {"notes": ["The remaining notes are on the crystal's structure and ground state.", "The crystal's relaxation moved far from the starting structure.", "Another structure of this formula, a measured one (COD 1008477) in space group I4/mmm, lies 8 meV per atom below the crystal.", "The electrons with a U may settle in several states, and this is the lowest that a search found in this cell."]}, "run_times": {"this_property": ["Our DFT code, r²SCAN+U single point with density of states, 2 runs (56 atoms, 45 k-points, 240-point k-mesh for the density of states, spin-polarised): 23 to 25 min each on 16 vCPUs (AMD EPYC).", "Of these, the runs added for the analysis of the shells (methods run: r²SCAN+U) used 6.7 vCPU-hours.", "Of these, the runs added for the analysis of the band edges (methods run: r²SCAN+U) used 6.0 vCPU-hours.", "A calculation may also rest on runs that weren't added for it."]}}